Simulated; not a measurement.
{"formula": "Cs2AgBiCl6", "space_group": "Fm-3m", "property": "the elastic constants, and the bulk, shear and Young's moduli, in a hybrid", "method": {"name": "small strains in a hybrid, starting from the crystal as relaxed in B3LYP", "program": "dft", "run_in": "B3LYP", "as_run": ["The DFT code strained the relaxed crystal in B3LYP. Its stresses are corrected for a coarse k-mesh by runs of r²SCAN."], "in_general": "The crystal is strained slightly along each independent direction, in the hybrid that relaxed it and its own magnetic order. Each cell's atoms are relaxed on a coarse k-mesh, and r²SCAN's change of stress on a fine one corrects for that, except in a magnetic or correlated insulator, or where a strain nearly closes r²SCAN's gap. The moduli are Hill's means at 0 K. The DFT code relaxes the crystal and each strained cell's atoms, and gives the stresses. Our own scripts combine them and fit the constants."}, "notes": ["The DFT code strained the relaxed crystal in B3LYP. Its stresses are corrected for a coarse k-mesh by runs of r²SCAN."], "structure": {"cell": {"a": 11.095}, "sites": [["Cs", "8c", 0.25, 0.25, 0.25], ["Ag", "4a", 0, 0, 0], ["Bi", "4b", 0.5, 0.5, 0.5], ["Cl", "24e", 0.2531, 0, 0]], "relaxed_in": "B3LYP", "starting_structure": "a measured one from the Crystallography Open Database"}, "values": {"bulk_modulus_in_GPa": 21, "shear_modulus_in_GPa": 7, "Young's_modulus_in_GPa": 19}, "notes_on_the_results": {"notes": ["Elastic constants in GPa (atoms relaxed under strains of about 1%): C₁₁ = 29.3, C₁₂ = 16.9, C₄₄ = 7.3.", "A polycrystal, by Hill's mean: bulk modulus 21.1 GPa, shear modulus 6.8 GPa, Young's modulus 18.5 GPa, Poisson's ratio 0.35.", "Held at the hybrid's lattice and not its own, and with its atoms relaxed, r²SCAN gives a bulk modulus of 17.3 GPa and a shear modulus of 6.3 GPa."]}, "run_times": {"this_calculation": ["r²SCAN relaxation in a fixed cell for the elastic constants, 2 runs (10 atoms, 4×4×4 k-mesh): 25 s (3 steps) and 54 s (4 steps) on 4 vCPUs (Intel Xeon).", "r²SCAN relaxation in a fixed cell for the elastic constants (10 atoms, 4×4×4 k-mesh, 5 steps): 18 s on 16 vCPUs (AMD EPYC).", "B3LYP relaxation in a fixed cell for the elastic constants, 2 runs (10 atoms, 16 k-points): 47 s (4 steps) and 48 s (2 steps) on 16 vCPUs (AMD EPYC).", "r²SCAN single point for the elastic constants, 4 runs (10 atoms): from 10 s (16 k-points) to 14 s (4×4×4 k-mesh) on 4 vCPUs (AMD EPYC), summing to 48 s.", "Together these used 39 vCPU-minutes."]}}